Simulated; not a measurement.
{"formula": "HfTi2Ga", "space_group": "P4/mmm", "property": "plasma frequency and Fermi velocity", "method": {"name": "r²SCAN", "program": "The DFT code and BoltzTraP2 26.3.1", "known_error": "In our tests on 28 metals, its plasma frequencies missed the measured ones by 13% in the median and were mostly too high, most of all in the magnets Fe and FeSn, at 1.7 and 2.6 times the measured."}, "notes": ["BoltzTraP2 interpolated the bands from 147 irreducible k-points. The sums over the Fermi surface are at 300 K, without spin–orbit coupling. The plasma frequency is Drude's, unscreened. All electrons are taken to have one mean free path λ, which isn't calculated. Correlations that make electrons heavier are left out.", "These are the figures of the magnetic order that is given, and can change much with that order.", "The remaining notes are on the crystal's structure and ground state.", "r²SCAN can give a metal moments that are too large, or that the real one lacks, and can choose the wrong order."], "values": {"plasma_frequency_eV": 2.96, "rms_fermi_velocity_1e5_m_per_s": 2.84, "resistivity_times_mean_free_path_1e-16_ohm_m2": 16.8, "lowest_plasma_frequency_eV": 2.67, "highest_plasma_frequency_eV": 3.46, "resistivity_times_mean_free_path_along_best_axis_1e-16_ohm_m2": 12.3, "resistivity_times_mean_free_path_along_worst_axis_1e-16_ohm_m2": 20.5}, "structure": {"cell": {"a": 4.129, "c": 4.107}, "sites": [["Hf", "1a", 0, 0, 0], ["Ti", "2e", 0, 0.5, 0.5], ["Ga", "1c", 0.5, 0.5, 0]], "relaxed_in": "r²SCAN", "starting_structure": "a calculated one from the Alexandria database"}, "ground_state": {"method": "r²SCAN", "program": "dft", "energy_above_hull_meV_per_atom": 74, "magnetic_order": "antiferromagnetic"}, "notes_on_the_results": {"notes": ["The plasma frequency is 2.67 eV in the ab plane and 3.46 along c, with a root mean square of 2.96. On their own k-mesh, these sums have 0.73 states per eV and atom at the Fermi level.", "The resistivity times λ is 20.5 × 10⁻¹⁶ Ω m² in the ab plane and 12.3 along c, with a harmonic mean of 16.8."]}, "run_times": {"this_property": ["r²SCAN single point with band energies, 3 runs (8 atoms, 1,568 k-points, spin-polarised): from 28 s (bands at 147 k-points) to 58 s (bands at 320 k-points) on 16 vCPUs, summing to 1.9 min.", "BoltzTraP2, band interpolation and Boltzmann transport, 2 runs (8 atoms, 12 bands): 6 s (65 irreducible k-points) and 7 s (147 irreducible k-points) on 4 vCPUs (AMD EPYC).", "Together these used 32 vCPU-minutes."]}}